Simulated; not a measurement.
{"series": "A free film of monoclinic (P2₁/c) ZrO2 with (010) faces, 6 layers of cations thick, at its crystal's own lattice, with n × (NH3 taken up) on each face of the cell", "what_changes": "the number n", "about": "These values are gathered from the members' own records, and the series may have further members that aren't given here. A pair of members is compared in the methods that have both. The methods disagree on it if two put it in opposite orders, each by more than any stated margin, and it's otherwise too close to tell if one is within that margin. Signs are counted likewise. A percentage is null where the mean size is within the margin. Agreement between methods doesn't show that they're right.", "quantities": [{"quantity": "the mean surface energy of its two faces, against free NH3 at 0 K, in J/m²", "methods_and_checks": ["Single points, in VASP unless another code is named, on r²SCAN+rVV10 structures that the learned potential PET-MAD searched, at 0 K with static nuclei. One-shot HSE06 is HSE06's energy and levels on r²SCAN+rVV10's orbitals, without self-consistency. r²SCAN+rVV10's adsorption energies of water, with no vibrations, against 10 heats measured on oxides' powders: 39% off on average (our mark is 25%), and 10 are too large in size; the changes between them are 59% off (mark 50%), and 26 of 33 go the right way. This missed our marks. r²SCAN+rVV10's adsorption energies of water and ammonia, with no vibrations, against 6 from thermal desorption off single faces of TiO2 and MgO: 24% off on average (our mark is 25%), and 5 are too large in size; the changes between them are 40% off (mark 50%), and 6 of 6 go the right way. This met our marks. r²SCAN+rVV10's surface energies with water, against 7 measured on powders: 62% off on average (our mark is 25%), and 0 are too large in size; the changes between them are 92% off (mark 50%), and 13 of 17 go the right way. This missed our marks. A search with twice the effort, from another seed, found a lower form, by over 0.02 J/m², in 3 of 34 films with an ending or moved ions that keep their phase. The largest gain was 0.09 J/m², or 8% of their mean surface energy. The records give the forms so found, but a film with no such start may have missed as much."], "members": [{"member": "n = 1", "r²SCAN+rVV10": 0.987, "r²SCAN": 0.877, "PBEsol": 0.795, "LDA": 0.801, "one-shot HSE06": 0.886, "HSE06": 0.882}, {"member": "n = 2", "r²SCAN+rVV10": 0.679, "r²SCAN": 0.673, "PBEsol": 0.575, "LDA": 0.326, "one-shot HSE06": 0.764, "HSE06": 0.758}], "agreement": {"margin": 0.02, "all methods": {"on_each_member's_sign": {"agree": 2, "disagree": 0}, "on_each_pair's_order": {"agree": 1, "disagree": 0}}, "r²SCAN against r²SCAN+rVV10": {"on_each_member's_sign": {"agree": 2, "disagree": 0}, "on_each_pair's_order": {"agree": 1, "disagree": 0}, "mean_difference": -0.058, "mean_absolute_difference_as_percent_of_the_mean_size": 7.0, "mean_absolute_difference_in_changes_between_members_as_percent_of_their_mean_size": 33.8}, "PBEsol against r²SCAN+rVV10": {"on_each_member's_sign": {"agree": 2, "disagree": 0}, "on_each_pair's_order": {"agree": 1, "disagree": 0}, "mean_difference": -0.148, "mean_absolute_difference_as_percent_of_the_mean_size": 17.8, "mean_absolute_difference_in_changes_between_members_as_percent_of_their_mean_size": 28.6}, "LDA against r²SCAN+rVV10": {"on_each_member's_sign": {"agree": 2, "disagree": 0}, "on_each_pair's_order": {"agree": 1, "disagree": 0}, "mean_difference": -0.269, "mean_absolute_difference_as_percent_of_the_mean_size": 32.4, "mean_absolute_difference_in_changes_between_members_as_percent_of_their_mean_size": 54.2}, "one-shot HSE06 against r²SCAN+rVV10": {"on_each_member's_sign": {"agree": 2, "disagree": 0}, "on_each_pair's_order": {"agree": 1, "disagree": 0}, "mean_difference": -0.008, "mean_absolute_difference_as_percent_of_the_mean_size": 11.2, "mean_absolute_difference_in_changes_between_members_as_percent_of_their_mean_size": 60.4}, "HSE06 against r²SCAN+rVV10": {"on_each_member's_sign": {"agree": 2, "disagree": 0}, "on_each_pair's_order": {"agree": 1, "disagree": 0}, "mean_difference": -0.013, "mean_absolute_difference_as_percent_of_the_mean_size": 11.0, "mean_absolute_difference_in_changes_between_members_as_percent_of_their_mean_size": 59.7}}}, {"quantity": "the film's energy over the compound's usual crystal, against free NH3 at 0 K, in meV per cation", "methods_and_checks": ["Single points, in VASP unless another code is named, on r²SCAN+rVV10 structures that the learned potential PET-MAD searched, at 0 K with static nuclei. One-shot HSE06 is HSE06's energy and levels on r²SCAN+rVV10's orbitals, without self-consistency. r²SCAN+rVV10's adsorption energies of water, with no vibrations, against 10 heats measured on oxides' powders: 39% off on average (our mark is 25%), and 10 are too large in size; the changes between them are 59% off (mark 50%), and 26 of 33 go the right way. This missed our marks. r²SCAN+rVV10's adsorption energies of water and ammonia, with no vibrations, against 6 from thermal desorption off single faces of TiO2 and MgO: 24% off on average (our mark is 25%), and 5 are too large in size; the changes between them are 40% off (mark 50%), and 6 of 6 go the right way. This met our marks. r²SCAN+rVV10's surface energies with water, against 7 measured on powders: 62% off on average (our mark is 25%), and 0 are too large in size; the changes between them are 92% off (mark 50%), and 13 of 17 go the right way. This missed our marks. A search with twice the effort, from another seed, found a lower form, by over 0.02 J/m², in 3 of 34 films with an ending or moved ions that keep their phase. The largest gain was 0.09 J/m², or 8% of their mean surface energy. The records give the forms so found, but a film with no such start may have missed as much."], "members": [{"member": "n = 1", "r²SCAN+rVV10": 275.2, "r²SCAN": 244.6, "PBEsol": 221.6, "LDA": 223.3, "one-shot HSE06": 246.9, "HSE06": 245.9}, {"member": "n = 2", "r²SCAN+rVV10": 189.4, "r²SCAN": 187.6, "PBEsol": 160.4, "LDA": 90.9, "one-shot HSE06": 213.1, "HSE06": 211.4}], "agreement": {"margin": 3.0, "all methods": {"on_each_member's_sign": {"agree": 2, "disagree": 0}, "on_each_pair's_order": {"agree": 1, "disagree": 0}}, "r²SCAN against r²SCAN+rVV10": {"on_each_member's_sign": {"agree": 2, "disagree": 0}, "on_each_pair's_order": {"agree": 1, "disagree": 0}, "mean_difference": -16.2, "mean_absolute_difference_as_percent_of_the_mean_size": 7.0, "mean_absolute_difference_in_changes_between_members_as_percent_of_their_mean_size": 33.6}, "PBEsol against r²SCAN+rVV10": {"on_each_member's_sign": {"agree": 2, "disagree": 0}, "on_each_pair's_order": {"agree": 1, "disagree": 0}, "mean_difference": -41.3, "mean_absolute_difference_as_percent_of_the_mean_size": 17.8, "mean_absolute_difference_in_changes_between_members_as_percent_of_their_mean_size": 28.7}, "LDA against r²SCAN+rVV10": {"on_each_member's_sign": {"agree": 2, "disagree": 0}, "on_each_pair's_order": {"agree": 1, "disagree": 0}, "mean_difference": -75.2, "mean_absolute_difference_as_percent_of_the_mean_size": 32.4, "mean_absolute_difference_in_changes_between_members_as_percent_of_their_mean_size": 54.3}, "one-shot HSE06 against r²SCAN+rVV10": {"on_each_member's_sign": {"agree": 2, "disagree": 0}, "on_each_pair's_order": {"agree": 1, "disagree": 0}, "mean_difference": -2.3, "mean_absolute_difference_as_percent_of_the_mean_size": 11.2, "mean_absolute_difference_in_changes_between_members_as_percent_of_their_mean_size": 60.6}, "HSE06 against r²SCAN+rVV10": {"on_each_member's_sign": {"agree": 2, "disagree": 0}, "on_each_pair's_order": {"agree": 1, "disagree": 0}, "mean_difference": -3.65, "mean_absolute_difference_as_percent_of_the_mean_size": 11.0, "mean_absolute_difference_in_changes_between_members_as_percent_of_their_mean_size": 59.8}}}, {"quantity": "the film's gap, in eV", "methods_and_checks": ["Single points, in VASP unless another code is named, on r²SCAN+rVV10 structures that the learned potential PET-MAD searched, at 0 K with static nuclei. One-shot HSE06 is HSE06's energy and levels on r²SCAN+rVV10's orbitals, without self-consistency. The crystals' ionisation energies in HSE06, one-shot or self-consistent, against 9 from photoemission on oxides and GaN: 7% off on average (our mark is 10%), and 3 are too large in size; the changes between them are 71% off (mark 50%), and 24 of 27 go the right way. This missed our marks. A search with twice the effort, from another seed, found a lower form, by over 0.02 J/m², in 3 of 34 films with an ending or moved ions that keep their phase. The largest gain was 0.09 J/m², or 8% of their mean surface energy. The records give the forms so found, but a film with no such start may have missed as much. With hydrogen on the faces, the levels depend on which of several nearly tied arrangements is lowest. In 33 of our first 94 watered films with several forms, those within 0.1 eV of each other differed by over 0.5 eV in the vacuum's step, and by up to 1.9 eV, or 30% of an ionisation energy. One-shot gaps are wider than self-consistent ones by 10% in TiO2, 32% in CeO2, and within 5% of them in our other compounds that had both."], "members": [{"member": "n = 1", "r²SCAN+rVV10": 4.03, "one-shot HSE06": 5.24, "HSE06": 5.15}, {"member": "n = 2", "r²SCAN+rVV10": 3.95, "one-shot HSE06": 4.72, "HSE06": 4.59}], "agreement": {"margin": 0.05, "all methods": {"on_each_member's_sign": {"agree": 2, "disagree": 0}, "on_each_pair's_order": {"agree": 1, "disagree": 0}}, "one-shot HSE06 against r²SCAN+rVV10": {"on_each_member's_sign": {"agree": 2, "disagree": 0}, "on_each_pair's_order": {"agree": 1, "disagree": 0}, "mean_difference": 0.99, "mean_absolute_difference_as_percent_of_the_mean_size": 24.8, "mean_absolute_difference_in_changes_between_members_as_percent_of_their_mean_size": 550.0}, "HSE06 against r²SCAN+rVV10": {"on_each_member's_sign": {"agree": 2, "disagree": 0}, "on_each_pair's_order": {"agree": 1, "disagree": 0}, "mean_difference": 0.88, "mean_absolute_difference_as_percent_of_the_mean_size": 22.1, "mean_absolute_difference_in_changes_between_members_as_percent_of_their_mean_size": 600.0}}}, {"quantity": "the crystal's ionisation energy through the film's faces, as their mean, in eV", "methods_and_checks": ["Single points, in VASP unless another code is named, on r²SCAN+rVV10 structures that the learned potential PET-MAD searched, at 0 K with static nuclei. One-shot HSE06 is HSE06's energy and levels on r²SCAN+rVV10's orbitals, without self-consistency. The crystals' ionisation energies in HSE06, one-shot or self-consistent, against 9 from photoemission on oxides and GaN: 7% off on average (our mark is 10%), and 3 are too large in size; the changes between them are 71% off (mark 50%), and 24 of 27 go the right way. This missed our marks. A search with twice the effort, from another seed, found a lower form, by over 0.02 J/m², in 3 of 34 films with an ending or moved ions that keep their phase. The largest gain was 0.09 J/m², or 8% of their mean surface energy. The records give the forms so found, but a film with no such start may have missed as much. With hydrogen on the faces, the levels depend on which of several nearly tied arrangements is lowest. In 33 of our first 94 watered films with several forms, those within 0.1 eV of each other differed by over 0.5 eV in the vacuum's step, and by up to 1.9 eV, or 30% of an ionisation energy. One-shot gaps are wider than self-consistent ones by 10% in TiO2, 32% in CeO2, and within 5% of them in our other compounds that had both."], "members": [{"member": "n = 1", "r²SCAN+rVV10": 5.74, "one-shot HSE06": 6.47, "HSE06": 6.44}, {"member": "n = 2", "r²SCAN+rVV10": 4.82, "one-shot HSE06": 5.55, "HSE06": 5.48}], "agreement": {"margin": 0.05, "all methods": {"on_each_member's_sign": {"agree": 2, "disagree": 0}, "on_each_pair's_order": {"agree": 1, "disagree": 0}}, "one-shot HSE06 against r²SCAN+rVV10": {"on_each_member's_sign": {"agree": 2, "disagree": 0}, "on_each_pair's_order": {"agree": 1, "disagree": 0}, "mean_difference": 0.73, "mean_absolute_difference_as_percent_of_the_mean_size": 13.8, "mean_absolute_difference_in_changes_between_members_as_percent_of_their_mean_size": 0.0}, "HSE06 against r²SCAN+rVV10": {"on_each_member's_sign": {"agree": 2, "disagree": 0}, "on_each_pair's_order": {"agree": 1, "disagree": 0}, "mean_difference": 0.68, "mean_absolute_difference_as_percent_of_the_mean_size": 12.9, "mean_absolute_difference_in_changes_between_members_as_percent_of_their_mean_size": 4.3}}}, {"quantity": "the energy of the change from the bare film, against free NH3 at 0 K, in eV for each (NH3 taken up)", "methods_and_checks": ["Single points, in VASP unless another code is named, on r²SCAN+rVV10 structures that the learned potential PET-MAD searched, at 0 K with static nuclei. One-shot HSE06 is HSE06's energy and levels on r²SCAN+rVV10's orbitals, without self-consistency. r²SCAN+rVV10's adsorption energies of water, with no vibrations, against 10 heats measured on oxides' powders: 39% off on average (our mark is 25%), and 10 are too large in size; the changes between them are 59% off (mark 50%), and 26 of 33 go the right way. This missed our marks. r²SCAN+rVV10's adsorption energies of water and ammonia, with no vibrations, against 6 from thermal desorption off single faces of TiO2 and MgO: 24% off on average (our mark is 25%), and 5 are too large in size; the changes between them are 40% off (mark 50%), and 6 of 6 go the right way. This met our marks. r²SCAN+rVV10's surface energies with water, against 7 measured on powders: 62% off on average (our mark is 25%), and 0 are too large in size; the changes between them are 92% off (mark 50%), and 13 of 17 go the right way. This missed our marks. A search with twice the effort, from another seed, found a lower form, by over 0.02 J/m², in 3 of 34 films with an ending or moved ions that keep their phase. The largest gain was 0.09 J/m², or 8% of their mean surface energy. The records give the forms so found, but a film with no such start may have missed as much."], "members": [{"member": "n = 1", "r²SCAN+rVV10": -1.029, "r²SCAN": -0.854, "PBEsol": -0.897, "LDA": -1.303, "one-shot HSE06": -0.685, "HSE06": -0.693}, {"member": "n = 2", "r²SCAN+rVV10": -0.772, "r²SCAN": -0.598, "PBEsol": -0.632, "LDA": -1.049, "one-shot HSE06": -0.444, "HSE06": -0.45}], "agreement": {"margin": 0.03, "all methods": {"on_each_member's_sign": {"agree": 2, "disagree": 0}, "on_each_pair's_order": {"agree": 1, "disagree": 0}}, "r²SCAN against r²SCAN+rVV10": {"on_each_member's_sign": {"agree": 2, "disagree": 0}, "on_each_pair's_order": {"agree": 1, "disagree": 0}, "mean_difference": 0.174, "mean_absolute_difference_as_percent_of_the_mean_size": 19.4, "mean_absolute_difference_in_changes_between_members_as_percent_of_their_mean_size": 0.4}, "PBEsol against r²SCAN+rVV10": {"on_each_member's_sign": {"agree": 2, "disagree": 0}, "on_each_pair's_order": {"agree": 1, "disagree": 0}, "mean_difference": 0.136, "mean_absolute_difference_as_percent_of_the_mean_size": 15.1, "mean_absolute_difference_in_changes_between_members_as_percent_of_their_mean_size": 3.1}, "LDA against r²SCAN+rVV10": {"on_each_member's_sign": {"agree": 2, "disagree": 0}, "on_each_pair's_order": {"agree": 1, "disagree": 0}, "mean_difference": -0.275, "mean_absolute_difference_as_percent_of_the_mean_size": 30.6, "mean_absolute_difference_in_changes_between_members_as_percent_of_their_mean_size": 1.2}, "one-shot HSE06 against r²SCAN+rVV10": {"on_each_member's_sign": {"agree": 2, "disagree": 0}, "on_each_pair's_order": {"agree": 1, "disagree": 0}, "mean_difference": 0.336, "mean_absolute_difference_as_percent_of_the_mean_size": 37.3, "mean_absolute_difference_in_changes_between_members_as_percent_of_their_mean_size": 6.2}, "HSE06 against r²SCAN+rVV10": {"on_each_member's_sign": {"agree": 2, "disagree": 0}, "on_each_pair's_order": {"agree": 1, "disagree": 0}, "mean_difference": 0.329, "mean_absolute_difference_as_percent_of_the_mean_size": 36.5, "mean_absolute_difference_in_changes_between_members_as_percent_of_their_mean_size": 5.4}}}, {"quantity": "the mean surface stress, in N/m", "methods_and_checks": ["Single points, in VASP unless another code is named, on r²SCAN+rVV10 structures that the learned potential PET-MAD searched, at 0 K with static nuclei. One-shot HSE06 is HSE06's energy and levels on r²SCAN+rVV10's orbitals, without self-consistency. It hasn't been checked against measurements. A search with twice the effort, from another seed, found a lower form, by over 0.02 J/m², in 3 of 34 films with an ending or moved ions that keep their phase. The largest gain was 0.09 J/m², or 8% of their mean surface energy. The records give the forms so found, but a film with no such start may have missed as much."], "members": [{"member": "n = 1", "r²SCAN+rVV10": 1.86}, {"member": "n = 2", "r²SCAN+rVV10": -0.38}]}]}